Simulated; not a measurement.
{"formula": "Ti4SnSb2", "space_group": "I-42d", "property": "Bader charges", "method": {"name": "r²SCAN, with Bader's analysis of the density", "program": "our DFT code", "known_error": "In our tests on over 100 crystals, our DFT code's and VASP's mean charges of an element differed by 0.01 e in the median, and by about 0.3 e at most, in perchlorates, where our DFT code's match a calculation with all the electrons."}, "notes": ["A Bader charge is not an oxidation state: in a salt it's usually smaller, and in an alloy it also counts how the atoms share the space.", "Our own script averages the atoms' charges, and gives any maximum of the density on a bond between two like atoms of a non-metal or metalloid to those atoms.", "Electrons between the atoms, as in an electride, count as an atom's unless the density has a maximum there.", "The values leave out spin–orbit coupling."], "caution": "The crystal's structure or ground state is in some doubt; see the notes after the results.", "values": {"mean_charges_e": {"Ti": 1.09, "Sn": -1.38, "Sb": -1.48}, "mean_basin_volumes_Å3": {"Ti": 12.6, "Sn": 28.8, "Sb": 29.4}}, "structure": {"cell": {"a": 8.211, "c": 8.195}, "sites": [["Ti", "16e", 0.0812, 0.1674, 0.2963], ["Sn", "4a", 0, 0, 0], ["Sb", "8d", 0.3723, 0.25, 0.125]], "relaxed_in": "r²SCAN", "starting_structure": "a calculated one from the Alexandria database"}, "ground_state": {"method": "r²SCAN", "program": "our DFT code", "energy_above_hull_meV_per_atom": 44, "magnetic_order": "antiferromagnetic", "kind_of_order_is_decided_in_this_method": false}, "notes_on_the_results": {"notes": ["The remaining notes are on the crystal's structure and ground state.", "The magnetic order is undecided, since the lowest states are too close to rank with confidence. Only some starts reach its moments, and DFT often gives such a metal moments that the real one lacks, so this one's may not be real."]}, "run_times": {"this_property": ["Our DFT code, r²SCAN single point with Bader charges (14 atoms, 7×7×7 k-mesh, spin-polarised): 3.6 min on 16 vCPUs (Intel Xeon)."]}}